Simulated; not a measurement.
{"formula": "C14H12Br2N8O4Pd", "space_group": "P-1", "property": "spin–orbit splittings at the band edges", "method": {"name": "r²SCAN with spin–orbit coupling", "program": "dft", "known_error": "In our tests on 11 semiconductors with no atom heavier than tellurium, r²SCAN's split-off energies were typically 5% under the measured ones (in Carrier and Wei, arXiv:cond-mat/0403409), while its gaps are usually too narrow, and its spin splittings have had only one test against measurement (Sakano et al., arXiv:1205.3005)."}, "notes": ["The bands, and so the gap, were made self-consistent with spin–orbit coupling, with no atom moved.", "The crystal has an inversion, which with time reversal keeps every level twofold, so no band's spins are split.", "Coordinates of k are in the reciprocal axes of the conventional cell."], "caution": "The crystal's structure or ground state is in some doubt; see the notes after the results.", "structure": {"cell": {"a": 6.5, "b": 7.519, "c": 10.476, "alpha": 93.54, "beta": 108.45, "gamma": 111.07}, "sites": [["Pd", "1a", 0, 0, 0], ["C", "2i", 0.0714, 0.2888, 0.2651], ["C", "2i", 0.274, 0.3524, 0.2203], ["C", "2i", 0.2794, 0.599, 0.435], ["C", "2i", 0.34, 0.5306, 0.8461], ["C", "2i", 0.3402, 0.1554, 0.5531], ["C", "2i", 0.4701, 0.2932, 0.085], ["C", "2i", 0.4688, 0.5295, 0.2869], ["O", "2i", 0.1011, 0.8646, 0.7801], ["O", "2i", 0.2754, 0.7027, 0.5287], ["N", "2i", 0.0957, 0.4223, 0.3712], ["N", "2i", 0.2779, 0.2392, 0.1179], ["N", "2i", 0.3397, 0.4117, 0.7473], ["N", "2i", 0.4685, 0.6497, 0.3916], ["H", "2i", 0.0406, 0.6184, 0.5915], ["H", "2i", 0.171, 0.1671, 0.5304], ["H", "2i", 0.1848, 0.4835, 0.8748], ["H", "2i", 0.3542, 0.0946, 0.461], ["H", "2i", 0.359, 0.0644, 0.6295], ["H", "2i", 0.4718, 0.1986, 0.0034], ["Br", "2i", 0.1967, 0.8, 0.1197]], "relaxed_in": "r²SCAN+rVV10", "starting_structure": "a measured one from the Crystallography Open Database"}, "values": {"r²SCAN_gap_without_the_coupling_eV": 1.45, "r²SCAN_gap_with_the_coupling_eV": 1.42, "valence_top_at": "zone-boundary point k = (0.5, 0, −0.5)", "conduction_bottom_at": "near k = (0.25, 0.17, 0.08)", "valence_spin_splitting_meV": 0, "valence_spin_splitting_coefficient_α_eV_Å": 0, "conduction_spin_splitting_meV": 0, "conduction_spin_splitting_coefficient_α_eV_Å": 0}, "ground_state": {"method": "r²SCAN+rVV10", "program": "dft", "energy_above_hull_meV_per_atom": 190, "magnetic_order": "none"}, "notes_on_the_results": {"notes": ["Without the coupling, neither edge is a threefold level that lies clear of the other bands, so no split-off energy is given.", "The remaining notes are on the crystal's structure and ground state.", "Its volume ends 6% smaller than in the measured structure from which it began. The calculation leaves out thermal and zero-point expansion.", "In our tests on crystals of molecules, so narrow a gap in r²SCAN+rVV10 was typically 25 to 40% narrower than HSE06's."]}, "run_times": {"this_property": ["r²SCAN single point, 2 runs (41 atoms): 5 s (24 k-points) and 15 s (100 k-points) on 16 vCPUs (AMD EPYC).", "r²SCAN single point with band energies, 3 runs (41 atoms, 24 k-points): from 10 s (bands at 15 k-points) to 18 s (bands at 115 k-points) on 16 vCPUs, summing to 42 s.", "r²SCAN+SOC single point with band energies (41 atoms, 24 k-points, with a search for the band edges over many further k-points): 21 s on 16 vCPUs (AMD EPYC).", "Together these used 22 vCPU-minutes."]}}